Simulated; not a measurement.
{"formula": "ZrTiCo2", "space_group": "P4/mmm", "property": "electric field gradients and quadrupole couplings", "method": {"name": "r²SCAN", "program": "dft", "known_error": "In our tests on 74 crystals, none a known magnet or with a U, 83 quadrupole couplings lay typically 10% from the measured ones, but small ones can be far off, and in four salts with nearly degenerate d orbitals Fe's Mössbauer splittings were mostly 1.6 to 3 times too large."}, "notes": ["The gradients are for atoms at rest. Vzz is the tensor's principal value of largest size. A coupling is the size of eQVzz/h, for the isotope's tabulated quadrupole moment Q (Stone, IAEA, INDC(NDS)-0833, 2021).", "The gradients are those of the magnetic state, whose order, uneven filling of the orbitals or slight distortion can give a site a gradient or an asymmetry that the structure's symmetry forbids. Where it makes a site's atoms differ, the largest is given. An NQR line leaves out the hyperfine field of that order, which would split it.", "The remaining notes are on the crystal's structure and ground state.", "r²SCAN puts the magnetic metals Cr, Fe and Co too low in energy beside many of their compounds, so one that has been made can seem unstable, most of all where that element is among its competing phases.", "r²SCAN can give a metal moments that are too large, or that the real one lacks, and can choose the wrong order."], "caution": "Some of these results are doubtful; see the notes after them.", "structure": {"cell": {"a": 3.083, "c": 6.27}, "sites": [["Zr", "1a", 0, 0, 0], ["Ti", "1b", 0, 0, 0.5], ["Co", "2h", 0.5, 0.5, 0.2723]], "relaxed_in": "r²SCAN", "starting_structure": "a calculated one from the Alexandria database"}, "values": {"sites": {"Zr": {"Vzz_1e21_V_per_m2": -2.52, "asymmetry": 0.0, "isotope": "91Zr", "quadrupole_coupling_size_MHz": 10.7, "highest_NQR_line_MHz": 3.22}, "Ti": {"Vzz_1e21_V_per_m2": 0.51, "asymmetry": 0.0, "isotope": "49Ti", "quadrupole_coupling_size_MHz": 3.05, "highest_NQR_line_MHz": 0.655}, "Co": {"Vzz_1e21_V_per_m2": -0.19, "asymmetry": 0.0, "Vzz_axis": "along c (towards a neighbouring Co)", "isotope": "59Co", "quadrupole_coupling_size_MHz": 1.98, "highest_NQR_line_MHz": 0.424}}}, "ground_state": {"method": "r²SCAN", "program": "dft", "energy_above_hull_meV_per_atom": 33, "magnetic_order": "ferromagnetic"}, "notes_on_the_results": {"notes": ["By Löwdin's projections, Co's d orbitals hold 7.78 electrons, and dxy + dx²−y² − (dxz + dyz)/2 − dz² is +0.01, with z along the axis of Vzz. These counts move charge from anions to cations, so they compare only between sites with like neighbours, and to about 0.03 electron. A positive imbalance makes Vzz more positive, but uneven p orbitals, which aren't counted, often outweigh it.", "At Zr and Ti, a coarser mesh of k-points may change the gradient by up to a quarter, or by 0.04 × 10²¹ V/m² where it is small."]}, "run_times": {"this_property": ["r²SCAN single point with electric field gradients, 2 runs (4 atoms, spin-polarised): 28 s (6,498 k-points) and 78 s (16,848 k-points) on 16 vCPUs.", "r²SCAN single point (4 atoms, 3,600 k-points, spin-polarised): 42 s on 4 vCPUs (AMD EPYC).", "Together these used 31 vCPU-minutes."]}}